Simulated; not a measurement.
{"formula": "Sr2CuCrO3S", "space_group": "P4/nmm", "property": "altermagnetism and spin splitting", "method": {"name": "r²SCAN", "program": "dft", "known_error": "Its classing of a given order agreed with a second analysis for all 137 antiferromagnets in our tests, so it is as sure as the calculated order and structure."}, "notes": ["These values belong to the calculated collinear order, which may well not be the real one, and another order would have others.", "In the calculated order, spins are opposed in all of the Cr–Cr pairs at 3.90 Å and in none at 5.52 Å. The real crystal's pattern can be another.", "The remaining notes are on the crystal's structure and ground state.", "r²SCAN can choose the wrong magnetic order, or give one to a crystal that really has none."], "caution": "The crystal's structure or ground state is in some doubt; see the notes after the results.", "values": {"is_altermagnet": false, "largest_spin_moment_within_a_sphere_μB": 2.23}, "structure": {"origin_choice": 2, "cell": {"a": 3.901, "c": 15.342}, "sites": [["Sr", "2c", 0.25, 0.25, 0.1855], ["Sr", "2c", 0.25, 0.25, 0.4122], ["Cu", "2a", 0.75, 0.25, 0], ["Cr", "2c", 0.25, 0.25, 0.6945], ["O", "2c", 0.25, 0.25, 0.5719], ["O", "4f", 0.75, 0.25, 0.2895], ["S", "2c", 0.25, 0.25, 0.9087]], "relaxed_in": "r²SCAN", "starting_structure": "a calculated one from the Materials Project"}, "ground_state": {"method": "r²SCAN", "program": "dft", "energy_above_hull_meV_per_atom": 25, "magnetic_order": "antiferromagnetic"}, "notes_on_the_results": {"notes": ["It isn't an altermagnet, since a translation takes one spin's atoms to the other's, which makes the two spins' bands the same at every k-point. None of the orders that were searched is one.", "The remaining notes are on the crystal's structure and ground state.", "Without a U, the gap in r²SCAN of a compound with moments on an open d shell can be several times too narrow."]}}